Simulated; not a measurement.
{"formula": "Ca8IrSn2", "space_group": "C2/m", "property": "Mössbauer parameters", "of": {"nucleus": "193Ir"}, "method": {"name": "r²SCAN", "program": "dft", "known_error": "These runs use's own PAW data, which differ from the ground state's."}, "notes": ["Spin–orbit coupling is left out, which can move the gradients at and beside Ir and Sn. In our tests it moved some heavy elements' by next to nothing, and Bi's in Bi₂Se₃ by over half."], "structure": {"cell": {"a": 18.746, "b": 5.304, "c": 7.148, "beta": 109.24}, "sites": [["Ca", "4i", 0.0954, 0, 0.4124], ["Ca", "4i", 0.1448, 0, 0.9377], ["Ca", "4i", 0.2953, 0, 0.7239], ["Ca", "4i", 0.4806, 0, 0.2027], ["Ir", "2a", 0, 0, 0], ["Sn", "4i", 0.317, 0, 0.2957]], "relaxed_in": "r²SCAN", "starting_structure": "a calculated one from the Alexandria database"}, "values": {"sites": {"Ir": {"isomer_shift_mm_per_s": 1.67, "quadrupole_splitting_mm_per_s": 1.09, "Vzz_1e21_V_per_m2": 6.53, "asymmetry": 0.72, "Vzz_axis": "at 53° to its shortest bond (to Ca)"}}}, "ground_state": {"method": "r²SCAN", "program": "dft", "energy_above_hull_meV_per_atom": 53, "magnetic_order": "none"}, "notes_on_the_results": {"notes": ["The parameters are for atoms at rest. Velocities are for the γ ray of 73 keV. The splitting has the sign of eQVzz, for the ground level's tabulated quadrupole moment Q of +751 mb (Stone, IAEA, INDC(NDS)-0833, 2021).", "By Löwdin's projections in the DFT code, Ir's d orbitals hold 8.30 electrons, and dxy + dx²−y² − (dxz + dyz)/2 − dz² is −0.03, with z along the axis of Vzz. These counts move charge from anions to cations, so they compare only between sites with like neighbours, and to about 0.03 electron. A positive imbalance makes Vzz more positive, but uneven p orbitals, which aren't counted, often outweigh it.", "The isomer shift is against Ir metal, from the density at the nucleus by a straight line that is fitted to the measured shifts of 7 sites. So few sites make the known error itself unsure, and five of them are complex ions, which we calculated in salts of our own choice."]}, "run_times": {"this_property": ["r²SCAN single point with electric field gradients (11 atoms, 576 k-points): 3.5 min on 4 vCPUs (Intel Xeon).", "r²SCAN single point with electric field gradients on a coarser k-mesh as a check (11 atoms, 315 k-points): 2.4 min on 4 vCPUs (Intel Xeon).", "r²SCAN single point (11 atoms, 315 k-points): 19 s on 16 vCPUs (AMD EPYC).", "Together these used 29 vCPU-minutes."]}}